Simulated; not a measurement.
{"title": "A matched pair for the selective deposition of La₂O₃: LaCp₃, with SiMe₃(NMe₂) as the inhibitor, on TiN(100) and on HfO₂", "precursor": "LaCp₃ [tris(cyclopentadienyl)lanthanum]", "inhibitor": "SiMe₃(NMe₂) [(dimethylamino)trimethylsilane]", "co-reactant": "H₂O [water]", "series": ["Selective deposition: each precursor, after SiMe₃(NMe₂) [(dimethylamino)trimethylsilane], on two surfaces. The first is bare TiN(100), and the second is amorphous HfO₂ with 6.7 OH per nm²"], "method": "Plane-wave PAW DFT, on periodic slabs. Learned potentials quenched any glass and proposed the poses and paths, and r²SCAN+rVV10 refined the lowest, so it gives the structures, bond lengths and charges. The other functionals' energies are single points on those structures, with hybrids only where the slab has a gap. A lower pose or path may exist, and only a few sorts of first reaction were searched. On a layer those were up to three sorts at what is left of the surface, and one attack on the inhibitor.", "known_errors": "Such calculations failed our test of whether they predict a measured selectivity. A kinetic rule, which we fixed beforehand, turned their energies into a call of growth on one surface, on the other, or with no selectivity. It was right for 22 of 50 published cases (44%), where always saying “no selectivity” is right for 25. Of the 25 selective cases it got 6 and had 3 backwards, and it called 9 of the other 25 selective. Where all the functionals agreed it was right for 19 of 38. On 24 further cases it got 11, as does that same guess. This tests the slabs, the energies and that rule together, and says nothing of any one energy's accuracy. The simpler comparisons of rates that are given here weren't tested themselves, and neither they nor the methods' agreement should be read as a forecast of whether or where a film grows. Each surface is one small, ideal patch, which is taken to stay as it is. A rate is that of the most reactive site that was found, however scarce, so a face with few such sites can seem as reactive as one with many. Steps, grain boundaries, dirt, later reactions, the precursor's decomposition in the gas and the growth of nuclei are left out, so a ratio of first steps' rates isn't a film's selectivity. This method's transition states missed our check against measurements: r²SCAN+rVV10 put 18 of 19, mostly of small molecules on silicon and metals, lower against the gas than experiments do, and was off by 0.38 eV on average (76% of their mean size, or 3.7 decades in a rate at 250 °C), and rev-vdW-DF2 by 0.30 eV (59%). A second check judged r²SCAN+rVV10's mean errors by pass marks that we fixed beforehand. Its measurements are mostly of small molecules, and its desorptions mostly of weakly bound ones, near 200 K. The 55 free-energy barriers to desorption from metals were 22% off, mostly too high, which passes, but is no better than guessing one value for all (rev-vdW-DF2 was 30% off, mostly too low, and misses). Without Au and Ag r²SCAN+rVV10's error is 32%, which would miss. The 31 on bare oxides and graphite were 18% off, which passes (rev-vdW-DF2 was 29% off, and misses). The 20 prefactors of desorption were 1.5 decades off, mostly too high, which only just passes, but is no better than guessing one value for all. The 16 free-energy barriers to a first reaction on metals were 26% off, mostly too low, which misses (rev-vdW-DF2 was 26% off, mostly too low, and misses). The 14 free-energy barriers to a layer's decomposition on metals were 51% off, mostly too high, which misses, and is no better than guessing one value for all (rev-vdW-DF2 was 50% off, and misses). The worst was four times too high, in a perfect layer that left its fragments no free site, and 3 more layers gave no value. The 10 chances that a precursor reacts at a collision were 4.2 decades off, too high in 8, which misses, and is no better than guessing one value for all (rev-vdW-DF2 was 4.0 decades off, too high in 8, and misses). About half of those references are our estimates from the dose that saturates a face, whereas the calculation is for its best site. The 12 chances that H₂ or CH₄ reacts at a collision with a metal were 1.6 decades off, too high in 12, which passes (rev-vdW-DF2 was 1.0 decades off, too high in 10, and passes). The 43 full layers' densities were 27% off, which misses. On metals the outcome was right for 42 of 43 molecules that react on heating, and 18 of 27 that leave whole, which misses. Another 5 of its slowest cases hadn't ended. No rate was checked for a precursor of Mo, Ru or Hf, on a native oxide, or for any precursor on a layer. ", "definitions": "Energies are electronic ones, in eV, with no zero-point term. A binding energy, a top and a reaction energy count from the surface and the molecule apart, and are negative where they lie lower. A reaction's top is its highest saddle, or what stands in for one, and its products may lie higher still. Its barrier is that top above the whole molecule's bound state, as it's given. No barrier was searched between that state and the gas or a path's start, so the desorption barrier is taken as the binding's size. A reaction's values are those of the site where its path was followed, and its product may lie lower at another. A table of the fastest reaction's rates takes each method's own fastest at each temperature. But on a layer each reaction's way in from the gas was followed too, and gives the top where it's the harder step. A layer's loss counts from the intact layer, with any co-reactant apart. It's that of one of the better-held molecules, so a weaker one may go sooner, and the last ones later. A method that has no value for it is given r²SCAN+rVV10's in the fates. Those and the uptakes are a freshly dosed layer's, before any co-reactant. A star marks what is bound to the surface, and ·H a molecule or ligand that has taken up a hydrogen.", "rates": {"about": "Rates are by transition-state theory, from each named method's energies on r²SCAN+rVV10's structures, with a value for each temperature. The spread is the range of the methods' logarithms. rev-vdW-DF2 and optB88-vdW are close kin, so their agreement shows little. Gases are ideal, with their translation, rigid rotation, symmetry number and spin. Calculated vibrations are r²SCAN+rVV10's harmonic ones, of the whole molecule and of the surface's light atoms that it engages. A small imaginary one counts as real, and any under 50 cm⁻¹ is raised to that. Estimated vibrations come from a rule of ours, which turns a gas's rigid motions into soft vibrations and is fitted to calculated ones, so their prefactors are only typical ones. On 919 calculated states, most of them outside that fit, it misses the free energy's thermal part by 12% on average (about 13-fold in a rate at 280 °C), and by far more with bulky ligands, so it's shifted to match a like calculated state where there is one. For a bulky precursor that is bonded or reacting on an insulator's layer, that shift instead comes from fits of ours to how tightly its structure is held, made on about 4,000 calculated states. With each face left out in turn, they miss those states' thermal part by 5% on average (about threefold in a rate at 250 °C). They're less sure in the most crowded states, and at a top that is no saddle. Every site is taken to cover 0.2 nm², to match the calculated one, to ignore its neighbours and to trap each molecule that strikes it while it's empty. Desorption follows from that by detailed balance. “At once” marks a constant over kT/h, about 10¹³ s⁻¹, where this theory fails and no spread is given. A reaction's rate is how fast an unreacted site is converted for good, if that were its only reaction. A product can fall back until its by-product leaves, or until a further step uses it up, which is assumed to take a second. Only the time that a site spends unreacted is counted, so a rate can exceed that step's. A layer's group that leaves as a molecule counts as lost only once it's in the gas. An H atom that splits off an arriving molecule on a metal is assumed not to return. The rate includes the wait for a molecule, so it can't exceed the collisions, and methods that all reach that limit may still differ on the barrier. Tunnelling, other conformers and a weakly bound molecule's free gliding are left out, so the spread isn't the whole error. These are single steps on an ideal face, and not rates of growth.", "celsius": [150, 250, 350], "pressures_Pa": {"precursor": 10, "inhibitor": 100, "co-reactant": 100}}, "surfaces": {"TiN(100)": {"is": "bare TiN(100)", "work_function_eV": {"r²SCAN+rVV10": 2.79}}, "HfO₂": {"is": "amorphous HfO₂ with 6.7 OH per nm²", "note": "This is one patch of 1.2 nm² of one glass, whose sites differ from each other and from other patches'.", "slab's_band_edges_from_the_vacuum_eV": {"r²SCAN+rVV10": {"highest_filled": -5.69, "lowest_empty": -1.4}, "HSE06-D3(BJ)": {"highest_filled": -6.39, "lowest_empty": -1.07}}}}, "precursor_on_the_clean_surfaces": {"TiN(100)": {"cell": "1.16 nm², 104 atoms before the gas, 3×3 k-points and 510 eV", "whole_molecule": {"held_by": "1 bond between its La and the face's N", "shortest_distances_Å": {"its La to the face's N": 3.14}, "bader_charge_of_the_bound_molecule_e": -0.13, "binding_energy_eV": {"r²SCAN+rVV10": -1.31, "rev-vdW-DF2": -1.02, "optB88-vdW": -1.3, "spread": "0.29 eV (22%)"}, "vibrations": "calculated", "desorption": {"log10_prefactor_per_second_at_250_C": 18.5, "log10_rate_constant_per_second": {"r²SCAN+rVV10": [4.1, 6.9, 8.7], "rev-vdW-DF2": [7.6, 9.7, 11.1], "optB88-vdW": [7.0, 8.8]}}}, "fastest_reaction_by_r²SCAN+rVV10_at_250_C": {"equation": "LaCp₃ → C₁₅H₁₄La* + H*, by C–H scission, on the face's metal atoms", "doubts": ["Some of these results are doubtful; see the notes after them."], "sort": "scission of one of its C–H bonds on the face's metal atoms", "lengths_at_its_top_Å": {"C–H, parting": 1.46}, "bader_charge_of_the_gas's_atoms_at_its_end_e": -1.18, "barrier_eV": {"r²SCAN+rVV10": 1.18, "rev-vdW-DF2": 1.22, "optB88-vdW": 1.21, "spread": "0.04 eV (3%)"}, "top_eV": {"r²SCAN+rVV10": -0.13, "rev-vdW-DF2": 0.2, "optB88-vdW": -0.09, "spread": "0.33 eV (254%)"}, "reaction_energy_eV": {"r²SCAN+rVV10": -1.32, "rev-vdW-DF2": -0.83, "optB88-vdW": -1.23, "spread": "0.49 eV (37%)"}, "vibrations": "calculated", "log10_prefactor_per_second_at_250_C": 13.6, "notes_on_the_results": {"doubts": ["By r²SCAN+rVV10 at 250 °C its H could return within a second, so its rate holds only if that H is carried off."]}}, "log10_rate_of_the_fastest_reaction_per_site_per_second": {"r²SCAN+rVV10": [1.3, 0.9], "rev-vdW-DF2": [-2.1, -1.8], "optB88-vdW": [1.1, 0.9, 0.6]}, "other_reactions": [{"equation": "LaCp₃ → La(C₅H₅)₂* + C₅H₅*", "doubts": ["Some of these results are doubtful; see the notes after them."], "r²SCAN+rVV10": {"top_eV": -0.77, "reaction_energy_eV": -1.05}, "notes_on_the_results": {"doubts": ["At 250 °C its product mostly falls back.", "On its path the molecule comes near its periodic image, so the values include that contact."]}}, {"equation": "LaCp₃ → C₁₅H₁₄La* + H*, by C–H scission, with the H going to the face's N", "r²SCAN+rVV10": {"top_eV": -0.5, "reaction_energy_eV": -0.58}, "notes_on_the_results": {"doubts": ["At 250 °C its product mostly falls back."]}}]}, "HfO₂": {"cell": "1.19 nm², 105 atoms before the gas, 1×1 k-points and 540 eV", "whole_molecule": {"held_by": "1 bond between its La and the face's O", "shortest_distances_Å": {"its La to the face's O": 2.62}, "its_most_stretched_bond": "La–C, by 4%", "bader_charge_of_the_bound_molecule_e": -0.03, "binding_energy_eV": {"r²SCAN+rVV10": -1.62, "rev-vdW-DF2": -1.31, "optB88-vdW": -1.67, "HSE06-D3(BJ)": -1.85, "ωB97M-V": -1.75, "spread": "0.54 eV (33%)"}, "vibrations": "calculated", "desorption": {"log10_prefactor_per_second_at_250_C": 18.6, "log10_rate_constant_per_second": {"r²SCAN+rVV10": [0.6, 4.0, 6.4], "rev-vdW-DF2": [4.3, 7.0, 8.9], "optB88-vdW": [0.0, 3.6, 6.0], "HSE06-D3(BJ)": [-2.1, 1.9, 4.6], "ωB97M-V": [-0.9, 2.8, 5.4], "spread": [6.4, 5.1, 4.3]}}}, "fastest_reaction_by_r²SCAN+rVV10_at_250_C": {"equation": "O–H* + LaCp₃ → O–La(C₅H₅)₂* + CpH", "sort": "exchange of its C₅H₅ with the face's O–H", "lengths_at_its_top_Å": {"O–H, parting": 1.28, "H–C, forming": 1.39, "La–O, forming": 2.71}, "barrier_eV": {"r²SCAN+rVV10": 0.49, "rev-vdW-DF2": 0.44, "optB88-vdW": 0.36, "HSE06-D3(BJ)": 0.51, "ωB97M-V": 0.62, "spread": "0.26 eV (53%)"}, "top_eV": {"r²SCAN+rVV10": -1.13, "rev-vdW-DF2": -0.87, "optB88-vdW": -1.31, "HSE06-D3(BJ)": -1.34, "ωB97M-V": -1.13, "spread": "0.47 eV (42%)"}, "reaction_energy_with_the_by_product_in_the_gas_eV": {"r²SCAN+rVV10": -1.22, "rev-vdW-DF2": -1.11, "optB88-vdW": -1.42, "HSE06-D3(BJ)": -1.51, "ωB97M-V": -1.38, "spread": "0.40 eV (33%)"}, "desorption_barrier_of_the_by_product_eV": {"r²SCAN+rVV10": 0.53, "rev-vdW-DF2": 0.43, "optB88-vdW": 0.57, "HSE06-D3(BJ)": 0.53, "ωB97M-V": 0.56, "spread": "0.14 eV (26%)"}, "vibrations": "calculated", "log10_prefactor_per_second_at_250_C": 12.6}, "log10_rate_of_the_fastest_reaction_per_site_per_second": {"r²SCAN+rVV10": [4.1, 4.1, 4.1], "rev-vdW-DF2": [4.1, 4.1, 4.0], "optB88-vdW": [4.1, 4.1, 4.1], "HSE06-D3(BJ)": [4.1, 4.1, 4.1], "ωB97M-V": [4.1, 4.1, 4.1], "spread": [0.0, 0.0, 0.1]}, "other_reactions": [{"equation": "LaCp₃ → La(C₅H₅)₂* + C₅H₅*", "doubts": ["Some of these results are doubtful; see the notes after them."], "r²SCAN+rVV10": {"top_eV": -0.9, "reaction_energy_eV": -1.4}, "notes_on_the_results": {"doubts": ["At 250 °C its product mostly falls back.", "Its reaction energy is that of a lower form of the product, to which no way was calculated."]}}]}}, "inhibitor_on_the_clean_surfaces": {"TiN(100)": {"cell": "1.16 nm², 104 atoms before the gas, 3×3 k-points and 510 eV", "whole_molecule": {"held_by": "1 bond between its N and the face's Ti", "shortest_distances_Å": {"its N to the face's Ti": 2.53}, "its_most_stretched_bond": "Si–N, by 3%", "bader_charge_of_the_bound_molecule_e": -0.07, "binding_energy_eV": {"r²SCAN+rVV10": -1.21, "rev-vdW-DF2": -0.98, "optB88-vdW": -1.16, "spread": "0.23 eV (19%)"}, "vibrations": "calculated", "desorption": {"log10_prefactor_per_second_at_250_C": 19.3, "log10_rate_constant_per_second": {"r²SCAN+rVV10": [6.1, 8.7, 10.4], "rev-vdW-DF2": [8.9, 10.9, 12.2], "optB88-vdW": [6.8, 9.2, 10.8], "spread": [2.8, 2.2, 1.8]}}}, "fastest_reaction_by_r²SCAN+rVV10_at_250_C": {"equation": "SiMe₃(NMe₂) → C₅H₁₄NSi* + H*, by C–H scission, on the face's metal atoms", "doubts": ["Some of these results are doubtful; see the notes after them."], "sort": "scission of one of its C–H bonds on the face's metal atoms", "lengths_at_its_top_Å": {"C–H, parting": 1.67}, "bader_charge_of_the_gas's_atoms_at_its_end_e": -1.1, "barrier_eV": {"r²SCAN+rVV10": 1.55, "rev-vdW-DF2": 1.55, "optB88-vdW": 1.56, "spread": "0.01 eV (1%)"}, "top_eV": {"r²SCAN+rVV10": 0.33, "rev-vdW-DF2": 0.57, "optB88-vdW": 0.41, "spread": "0.24 eV (73%)"}, "vibrations": "calculated", "log10_prefactor_per_second_at_250_C": 12.3, "notes_on_the_results": {"doubts": ["By r²SCAN+rVV10 at 250 °C its H could return within a second, so its rate holds only if that H is carried off."]}}, "log10_rate_of_the_fastest_reaction_per_site_per_second": {"r²SCAN+rVV10": [-4.5, -4.0], "rev-vdW-DF2": [-7.8, -6.7, -5.9], "optB88-vdW": [-5.9, -4.6]}, "other_reactions": [{"equation": "SiMe₃(NMe₂) → C₅H₁₄NSi* + H*, by C–H scission, with the H going to the face's N", "r²SCAN+rVV10": {"top_eV": -0.11}, "notes_on_the_results": {"doubts": ["At 250 °C its product mostly falls back."]}}, {"equation": "SiMe₃(NMe₂) → SiMe₃* + NMe₂*", "r²SCAN+rVV10": {"top_eV": 0.04}, "notes_on_the_results": {"doubts": ["At 250 °C its product mostly falls back."]}}]}, "HfO₂": {"cell": "1.19 nm², 105 atoms before the gas, 1×1 k-points and 540 eV", "whole_molecule": {"held_by": "1 bond between its N and the face's Hf", "shortest_distances_Å": {"its N to the face's Hf": 2.73}, "its_most_stretched_bond": "Si–N, by 4%", "bader_charge_of_the_bound_molecule_e": 0.02, "binding_energy_eV": {"r²SCAN+rVV10": -1.17, "rev-vdW-DF2": -0.89, "optB88-vdW": -1.18, "HSE06-D3(BJ)": -1.27, "ωB97M-V": -1.31, "spread": "0.42 eV (36%)"}, "vibrations": "calculated", "desorption": {"log10_prefactor_per_second_at_250_C": 19.3, "log10_rate_constant_per_second": {"r²SCAN+rVV10": [6.9, 9.3, 10.9], "rev-vdW-DF2": [10.4, 12.1, "at once"], "optB88-vdW": [6.9, 9.3, 10.9], "HSE06-D3(BJ)": [5.8, 8.4, 10.1], "ωB97M-V": [5.3, 8.0, 9.8], "spread": [5.1, 4.1, null]}}}, "fastest_reaction_by_r²SCAN+rVV10_at_250_C": {"equation": "O–H* + SiMe₃(NMe₂) → O–SiMe₃* + HNMe₂", "sort": "exchange of its NMe₂ with the face's O–H", "lengths_at_its_top_Å": {"O–H, parting": 1.67, "H–N, forming": 1.04, "Si–O, forming": 1.85}, "barrier_eV": {"r²SCAN+rVV10": 0.76, "rev-vdW-DF2": 0.59, "optB88-vdW": 0.73, "HSE06-D3(BJ)": 0.84, "ωB97M-V": 0.98, "spread": "0.39 eV (51%)"}, "top_eV": {"r²SCAN+rVV10": -0.41, "rev-vdW-DF2": -0.29, "optB88-vdW": -0.45, "HSE06-D3(BJ)": -0.43, "ωB97M-V": -0.33, "spread": "0.16 eV (39%)"}, "reaction_energy_with_the_by_product_in_the_gas_eV": {"r²SCAN+rVV10": -0.96, "rev-vdW-DF2": -0.85, "optB88-vdW": -0.94, "HSE06-D3(BJ)": -1.02, "ωB97M-V": -0.95, "spread": "0.17 eV (18%)"}, "desorption_barrier_of_the_by_product_eV": {"r²SCAN+rVV10": 0.95, "rev-vdW-DF2": 0.84, "optB88-vdW": 1.01, "HSE06-D3(BJ)": 0.97, "ωB97M-V": 0.93, "spread": "0.17 eV (18%)"}, "vibrations": "calculated", "log10_prefactor_per_second_at_250_C": 11.8}, "log10_rate_of_the_fastest_reaction_per_site_per_second": {"r²SCAN+rVV10": [1.0, 0.4, -0.1], "rev-vdW-DF2": [-0.4, -0.8, -1.0], "optB88-vdW": [1.5, 0.7, 0.2], "HSE06-D3(BJ)": [1.0, 0.5, 0.0], "ωB97M-V": [-0.3, -0.4, -0.8], "spread": [1.9, 1.5, 1.2]}, "other_reactions": [{"equation": "SiMe₃(NMe₂) → SiMe₃* + NMe₂*, with further changes of bonds", "doubts": ["Some of these results are doubtful; see the notes after them."], "r²SCAN+rVV10": {"top_eV": 0.26}, "notes_on_the_results": {"doubts": ["Bonds other than its own changed too, and the energies include that.", "Its reaction energy is that of a lower form of the product, to which no way was calculated."]}}]}}, "inhibitor_layers": {"TiN(100)": {"form": "a layer of SiC₅H₁₄N from SiMe₃(NMe₂), held by C–Ti and N–Ti bonds (SiMe₃(NMe₂) → SiC₅H₁₄N* + ½ H₂)", "doubts": ["Some of these results are doubtful; see the notes after them."], "molecules_in_the_cell": 4, "molecules_per_nm2": 2.2, "height_Å": 5.5, "bonds_to_the_face": {"C–Ti": {"for_each_molecule": 1.0, "mean_Å": 2.22}, "N–Ti": {"for_each_molecule": 1.0, "mean_Å": 2.41}}, "share_of_the_face_hidden_from_above": 0.92, "widest_opening_from_above_Å": 1.5, "widest_opening_with_one_missing_Å": 5.3, "energy_of_adding_the_first_eV": {"r²SCAN+rVV10": -0.99, "rev-vdW-DF2": -0.67, "optB88-vdW": -0.88, "spread": "0.32 eV (32%)"}, "notes_on_the_results": {"doubts": ["By r²SCAN+rVV10 this form wouldn't be taken up in 100 s at 100 Pa and then stay for a second, between 100 and 300 °C, so the layer may not form.", "The program warned of the cell with 1 molecule (density in vacuum).", "The program warned of the cell with 2 molecules (density in vacuum).", "The program warned of the cell with 3 molecules (density in vacuum).", "The program warned of the cell with 4 molecules (density in vacuum).", "The program warned of the cell with 5 molecules (density in vacuum).", "The program warned of the layer with a hole (density in vacuum)."]}}, "HfO₂": {"height_Å": 3.5, "bonds_to_the_face": {"Si–O": {"for_each_molecule": 1.0, "mean_Å": 1.66}}, "share_of_the_face_hidden_from_above": 0.76, "widest_opening_from_above_Å": 3.5, "widest_opening_with_one_missing_Å": 5.1, "face's_protons_left_in_the_cell": {"O–H": 5}, "energy_of_adding_the_first_eV": {"r²SCAN+rVV10": -1.02, "rev-vdW-DF2": -0.89, "optB88-vdW": -1.01, "HSE06-D3(BJ)": -1.08, "ωB97M-V": -1.03, "spread": "0.19 eV (19%)"}, "loss_by_heat": {"equation": "C₃H₉OSi* + H* → C₃H₁₀OSi", "top_eV": {"r²SCAN+rVV10": 0.8, "rev-vdW-DF2": 0.73, "optB88-vdW": 0.74, "HSE06-D3(BJ)": 0.8, "ωB97M-V": 0.88, "spread": "0.15 eV (19%)"}, "note": "In r²SCAN+rVV10 its top is crossed far faster than this, and the rate is set by the escape of what leaves.", "reaction_energy_with_the_by_product_adsorbed_eV": {"r²SCAN+rVV10": 0.79, "rev-vdW-DF2": 0.72, "optB88-vdW": 0.72, "HSE06-D3(BJ)": 0.78, "ωB97M-V": 0.82, "spread": "0.10 eV (13%)"}, "reaction_energy_with_the_by_product_in_the_gas_eV": {"r²SCAN+rVV10": 2.28, "rev-vdW-DF2": 2.02, "optB88-vdW": 2.25, "HSE06-D3(BJ)": 2.31, "ωB97M-V": 2.36, "spread": "0.34 eV (15%)"}, "vibrations": "calculated", "log10_rate_per_molecule_per_second": {"r²SCAN+rVV10": [-7.8, -2.8, 0.5], "rev-vdW-DF2": [-4.7, -0.3, 2.6], "optB88-vdW": [-7.4, 0.8], "HSE06-D3(BJ)": [-8.2, -3.1, 0.3], "ωB97M-V": [-8.7, -3.6, -0.1]}}, "loss_by_H₂O": {"equation": "C₃H₉OSi* + H₂O → C₃H₁₀OSi + OH*", "top_eV": {"r²SCAN+rVV10": 0.07, "rev-vdW-DF2": 0.14, "optB88-vdW": 0.12, "HSE06-D3(BJ)": 0.21, "ωB97M-V": 0.15, "spread": "0.14 eV"}, "reaction_energy_with_the_by_product_in_the_gas_eV": {"r²SCAN+rVV10": 0.47, "rev-vdW-DF2": 0.45, "optB88-vdW": 0.6, "HSE06-D3(BJ)": 0.62, "ωB97M-V": 0.55, "spread": "0.17 eV (36%)"}, "vibrations": "calculated", "log10_rate_per_molecule_per_second": {"r²SCAN+rVV10": [0.6, 1.0, 1.1], "rev-vdW-DF2": [0.1, 0.3, 0.5], "optB88-vdW": [0.1, 0.5, 0.7], "HSE06-D3(BJ)": [-0.7, -0.3, 0.0], "ωB97M-V": [-0.4, 0.3, 0.5], "spread": [1.3, 1.3, 1.1]}}}}, "precursor_on_a_full_layer": {"TiN(100)": "It wasn't calculated, since this layer isn't shown to stay at any of these temperatures, by any of the methods.", "HfO₂": {"note": "These take the layer as given, though r²SCAN+rVV10 doesn't show it to stay at 350 °C.", "cell": "1.19 nm², with 141 atoms in the slab and its layer, 1×1 k-points and a cutoff of 540 eV", "not_searched": ["The clean face's reaction LaCp₃ → La(C₅H₅)₂* + C₅H₅* wasn't searched here."], "whole_molecule": {"held_by": "no bond or hydrogen bond, going by distances", "shortest_distances_Å": {"its La to an inhibitor's H": 2.82}, "height_of_its_La_above_the_undisturbed_layer's_highest_heavy_atom_Å": 0.4, "bader_charge_of_the_bound_molecule_e": 0.01, "binding_energy_eV": {"r²SCAN+rVV10": -1.13, "rev-vdW-DF2": -0.94, "optB88-vdW": -1.37, "HSE06-D3(BJ)": -1.24, "ωB97M-V": -1.3, "spread": "0.43 eV (38%)"}, "vibrations": "estimated", "desorption": {"log10_prefactor_per_second_at_250_C": 17.6, "log10_rate_constant_per_second": {"r²SCAN+rVV10": [5.4, 7.7, 9.3], "rev-vdW-DF2": [7.7, 9.6, 10.9], "optB88-vdW": [2.6, 5.5, 7.4], "HSE06-D3(BJ)": [4.2, 6.7, 8.5], "ωB97M-V": [3.4, 6.1, 7.9], "spread": [5.1, 4.1, 3.5]}}}, "fastest_reaction_by_r²SCAN+rVV10_at_250_C": {"equation": "O–H* + LaCp₃ → O–La(C₅H₅)₂* + CpH", "sort": "exchange of its C₅H₅ with the face's O–H", "lengths_at_its_top_Å": {"O–H, parting": 1.39, "H–C, forming": 1.31, "La–O, forming": 2.97}, "barrier_eV": {"r²SCAN+rVV10": 2.14, "rev-vdW-DF2": 2.2, "optB88-vdW": 2.11, "HSE06-D3(BJ)": 2.26, "ωB97M-V": 2.19, "spread": "0.15 eV (7%)"}, "top_eV": {"r²SCAN+rVV10": 1.01, "rev-vdW-DF2": 1.26, "optB88-vdW": 0.74, "HSE06-D3(BJ)": 1.02, "ωB97M-V": 0.89, "spread": "0.52 eV (51%)"}, "reaction_energy_with_the_by_product_in_the_gas_eV": {"r²SCAN+rVV10": -0.17, "rev-vdW-DF2": 0.01, "optB88-vdW": -0.41, "HSE06-D3(BJ)": -0.3, "ωB97M-V": -0.41, "spread": "0.42 eV (247%)"}, "desorption_barrier_of_the_by_product_eV": "The products lie under 0.1 eV higher apart than where the path ended, which may be a strained state.", "vibrations": "estimated", "log10_prefactor_per_second_at_250_C": 9.9}, "log10_rate_of_the_fastest_reaction_per_site_per_second": {"r²SCAN+rVV10": [-15.7, -13.4, -11.8], "rev-vdW-DF2": [-18.6, -15.8, -13.9], "optB88-vdW": [-14.0, -10.8, -9.7], "HSE06-D3(BJ)": [-16.1, -13.5, -11.9], "ωB97M-V": [-15.0, -12.2, -10.9], "spread": [4.6, 5.0, 4.2]}, "other_reactions": [{"equation": "O–[C₃H₉Si]* + LaCp₃ → O–La(C₅H₅)₂* + [C₃H₉Si]C₅H₅, where the inhibitor's group is in square brackets", "r²SCAN+rVV10": {"top_eV": 2.1, "reaction_energy_with_the_by_product_in_the_gas_eV": 0.53}}]}}, "precursor_on_a_layer_with_one_molecule_missing": {"TiN(100)": "It wasn't calculated, since this layer isn't shown to stay at any of these temperatures, by any of the methods.", "HfO₂": {"note": "These take the layer as given, though r²SCAN+rVV10 doesn't show it to stay at 350 °C.", "cell": "1.19 nm², with 129 atoms in the slab and its layer, 1×1 k-points and a cutoff of 540 eV", "not_searched": ["The clean face's reaction LaCp₃ → La(C₅H₅)₂* + C₅H₅* wasn't searched here."], "whole_molecule": {"held_by": "no bond or hydrogen bond, going by distances", "shortest_distances_Å": {"its La to an inhibitor's H": 2.64}, "height_of_its_La_above_the_undisturbed_layer's_highest_heavy_atom_Å": -0.3, "bader_charge_of_the_bound_molecule_e": 0.0, "binding_energy_eV": {"r²SCAN+rVV10": -1.28, "rev-vdW-DF2": -1.09, "optB88-vdW": -1.52, "HSE06-D3(BJ)": -1.51, "ωB97M-V": -1.47, "spread": "0.43 eV (34%)"}, "vibrations": "estimated", "desorption": {"log10_prefactor_per_second_at_250_C": 19.0, "log10_rate_constant_per_second": {"r²SCAN+rVV10": [5.0, 7.7, 9.5], "rev-vdW-DF2": [7.3, 9.6, 11.1], "optB88-vdW": [2.2, 5.4, 7.6], "HSE06-D3(BJ)": [2.3, 5.5, 7.7], "ωB97M-V": [2.7, 5.9, 7.9], "spread": [5.1, 4.2, 3.5]}}}, "fastest_reaction_by_r²SCAN+rVV10_at_250_C": {"equation": "O–H* + LaCp₃ → O–La(C₅H₅)₂* + CpH", "sort": "exchange of its C₅H₅ with the face's O–H", "lengths_at_its_top_Å": {"O–H, parting": 1.27, "H–C, forming": 1.37, "La–O, forming": 2.44}, "barrier_eV": {"r²SCAN+rVV10": 1.1, "rev-vdW-DF2": 1.1, "optB88-vdW": 1.04, "HSE06-D3(BJ)": 1.2, "ωB97M-V": 1.25, "spread": "0.21 eV (19%)"}, "top_eV": {"r²SCAN+rVV10": -0.19, "rev-vdW-DF2": 0.01, "optB88-vdW": -0.48, "HSE06-D3(BJ)": -0.31, "ωB97M-V": -0.22, "spread": "0.49 eV (258%)"}, "reaction_energy_with_the_by_product_in_the_gas_eV": {"r²SCAN+rVV10": -1.31, "rev-vdW-DF2": -1.15, "optB88-vdW": -1.55, "HSE06-D3(BJ)": -1.63, "ωB97M-V": -1.51, "spread": "0.48 eV (37%)"}, "desorption_barrier_of_the_by_product_eV": "The products lie under 0.1 eV higher apart than where the path ended, which may be a strained state.", "vibrations": "calculated and estimated", "log10_prefactor_per_second_at_250_C": 12.7}, "log10_rate_of_the_fastest_reaction_per_site_per_second": {"r²SCAN+rVV10": [-0.1, -0.6, -0.8], "rev-vdW-DF2": [-2.5, -2.5, -2.5], "optB88-vdW": [1.4, 2.3, 1.5], "HSE06-D3(BJ)": [-0.5, 0.6, 0.1], "ωB97M-V": [-1.1, -0.2, -0.6], "spread": [3.9, 4.8, 4.0]}, "other_reactions": [{"equation": "O–[C₃H₉Si]* + LaCp₃ → O–La(C₅H₅)₂* + [C₃H₉Si]C₅H₅, where the inhibitor's group is in square brackets", "r²SCAN+rVV10": {"top_eV": 1.25, "reaction_energy_with_the_by_product_in_the_gas_eV": 0.19}}]}}, "comparison": {"about": "These are calculated steps on ideal slabs, and no forecast of whether or where a film grows, even where the methods agree. A rule that we built on such steps called 22 of 50 published cases of selective deposition rightly (44%), where always saying “no selectivity” gets 25. What follows comes from the same states as the rates above. The precursor's uptake is how often an empty site gains it for at least a second. Where the bound molecule stays that long, every collision is assumed to count, less any that a calculated saddle before that state turns back. Otherwise it's the collisions times the chance of its likeliest reaction that leaves its central atom there. It has a range where a product can fall back or carry that atom off, or where the whole molecule, if it ignored its neighbours, would fill most sites but leaves within a second, as the further step that uses that state up takes a second or no time. Where r²SCAN+rVV10 has a by-product leave within that second, its calculated exit is the further step, and gives no range. By our own criterion the inhibitor stays where a lone molecule takes the layer's form within 100 s at 100 Pa, and then can't return to the gas within a second. A form that loses an H to a metal, or an acidic one to a bare metallic nitride's N or a metal's adsorbed O (whose hop to the metal is assumed), stays instead unless it's over 0.2 eV uphill in free energy, with that H adsorbed or gone as H₂ at 0.1 Pa, and always where we lack the H's energy. The layer is then taken to be complete, unless heat removes one of its molecules, or takes one over the top of a scission on a metal (other than a β hydrogen's), within a second, which may only thin it, and the precursor then has no rate. Nor has it where a form that wouldn't last crosses such a top, or loses one of two fragments other than H, sooner than it returns to the gas. Otherwise, where no form stays the surface is taken to be clean, though a few molecules may still break there, and where only another form does, whose layer wasn't calculated, the precursor has no rate. A layer is full by our own cut-off on what a further molecule gains, and a missing molecule's site is as it was before the inhibitor came. Further bonds, cross-links and reactions of a molecule's leftover ligands are left out, and only a few sorts of loss were searched. A form that has given off a by-product is assumed not to return, though on a hydroxylated oxide it might, by taking a neighbouring OH's proton.", "the_inhibitor's_fate": {"TiN(100)": {"r²SCAN+rVV10": ["reacts too slowly to stay", "reacts too slowly to stay", "reacts too slowly to stay"], "rev-vdW-DF2": ["reacts too slowly to stay", "reacts too slowly to stay", "reacts too slowly to stay"], "optB88-vdW": ["reacts too slowly to stay", "reacts too slowly to stay", "reacts too slowly to stay"]}, "HfO₂": {"r²SCAN+rVV10": ["stays", "stays", "thins or decomposes"], "rev-vdW-DF2": ["stays", "stays", "thins or decomposes"], "optB88-vdW": ["stays", "stays", "thins or decomposes"], "HSE06-D3(BJ)": ["stays", "stays", "thins or decomposes"], "ωB97M-V": ["stays", "stays", "stays"]}}, "log10_of_the_precursor's_uptake_on_TiN(100)_over_that_on_HfO₂": {"without the inhibitor": {"r²SCAN+rVV10": ["-2.3 to 0.0", "-2.8 to 0.0", "-3.1 to 0.0"], "rev-vdW-DF2": ["-6.3 to 0.0", "-6.0 to -0.1", "-5.8 to -0.5"], "optB88-vdW": ["-2.8 to 0.0", "-3.2 to 0.0", "-3.4 to 0.0"], "spread": [4.0, 3.2, 2.7]}}, "at_250_C": {"the inhibitor": "By r²SCAN+rVV10, on TiN(100) the inhibitor reacts too slowly to stay, and on HfO₂ it stays. On TiN(100) the inhibitor would react in about 10^4.5 s, so a longer dose or a slightly lower barrier would leave some of it. On HfO₂ heat removes a better-held molecule of the layer in about 10^3 s (C₃H₉OSi* + H* → C₃H₁₀OSi, +2.3 eV). What that leaves can differ from the calculated gap. On HfO₂ H₂O removes a better-held molecule of the layer in about 10^-1 s (C₃H₉OSi* + H₂O → C₃H₁₀OSi + OH*, +0.5 eV). What that leaves can differ from the calculated gap. On HfO₂ one more molecule would still lower the free energy, by about 0.8 eV, so a real layer is probably denser, and may block better.", "without the inhibitor": "By r²SCAN+rVV10, on TiN(100) the precursor is taken up by reacting (LaCp₃ → C₁₅H₁₄La* + H*, by C–H scission, on the face's metal atoms), at about 10^1 s⁻¹, or at about 10^4 s⁻¹ if the product of another path (LaCp₃ → La(C₅H₅)₂* + C₅H₅*), which can fall back, is used up at once. On TiN(100) that holds only if the H that it loses doesn't return. On HfO₂ the precursor is taken up by reacting (O–H* + LaCp₃ → O–La(C₅H₅)₂* + CpH), at about 10^4 s⁻¹. Its calculated uptake is left undecided between the two by all 3 methods. It's over 1 s⁻¹ on both by r²SCAN+rVV10 and optB88-vdW."}}}